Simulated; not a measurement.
{"formula": "LiEuLuS3", "space_group": "C2/m", "property": "electric field gradients and quadrupole couplings", "method": {"name": "r²SCAN", "program": "dft", "known_error": "In our tests on 74 crystals, none a known magnet or with a U, 83 quadrupole couplings lay typically 10% from the measured ones, but small ones can be far off, and in four salts with nearly degenerate d orbitals Fe's Mössbauer splittings were mostly 1.6 to 3 times too large."}, "notes": ["The gradients are for atoms at rest. Vzz is the tensor's principal value of largest size. A coupling is the size of eQVzz/h, for the isotope's tabulated quadrupole moment Q (Stone, IAEA, INDC(NDS)-0833, 2021). A site's number counts its element's sites in the structure's order.", "Spin–orbit coupling is left out, which can move the gradients at and beside Eu and Lu. In our tests it moved some heavy elements' by next to nothing, and Bi's in Bi₂Se₃ by over half.", "We haven't compared a gradient at Eu with measurement, so the known error doesn't cover it.", "The gradients are those of the magnetic state, whose order, uneven filling of the orbitals or slight distortion can give a site a gradient or an asymmetry that the structure's symmetry forbids. Where it makes a site's atoms differ, the largest is given. An NQR line leaves out the hyperfine field of that order, which would split it.", "The remaining notes are on the crystal's structure and ground state.", "r²SCAN can make the volume of a compound of divalent Eu 5% too small.", "r²SCAN can choose the wrong magnetic order in a metal."], "caution": "Some of these results are doubtful; see the notes after them.", "structure": {"cell": {"a": 16.602, "b": 3.868, "c": 8.144, "beta": 104.18}, "sites": [["Li", "4i", 0.0025, 0, 0.6991], ["Eu", "4i", 0.3648, 0, 0.934], ["Lu", "4i", 0.3342, 0, 0.4127], ["S", "2a", 0, 0, 0], ["S", "2d", 0, 0.5, 0.5], ["S", "4i", 0.1681, 0, 0.3582], ["S", "4i", 0.1749, 0, 0.8149]], "relaxed_in": "r²SCAN", "starting_structure": "a calculated one from the Open Quantum Materials Database"}, "values": {"sites": {"Li": {"Vzz_1e21_V_per_m2": -0.12, "asymmetry": 0.45, "Vzz_axis": "along c (towards a neighbouring S)", "isotope": "7Li", "quadrupole_coupling_size_MHz": 0.115, "highest_NQR_line_MHz": 0.059}, "Eu": {"Vzz_1e21_V_per_m2": 6.06, "asymmetry": 0.14, "isotope": "151Eu", "quadrupole_coupling_size_MHz": 132, "highest_NQR_line_MHz": 39.6}, "Lu": {"Vzz_1e21_V_per_m2": -1.47, "asymmetry": 0.24, "isotope": "175Lu", "quadrupole_coupling_size_MHz": 124, "highest_NQR_line_MHz": 26.4}, "S1": {"Vzz_1e21_V_per_m2": -0.54, "asymmetry": 0.42, "isotope": "33S", "quadrupole_coupling_size_MHz": 0.907, "highest_NQR_line_MHz": 0.466}, "S2": {"Vzz_1e21_V_per_m2": -1.2, "asymmetry": 0.29, "isotope": "33S", "quadrupole_coupling_size_MHz": 2.02, "highest_NQR_line_MHz": 1.02}, "S3": {"Vzz_1e21_V_per_m2": -1.08, "asymmetry": 0.11, "isotope": "33S", "quadrupole_coupling_size_MHz": 1.81, "highest_NQR_line_MHz": 0.906}, "S4": {"Vzz_1e21_V_per_m2": -0.81, "asymmetry": 0.51, "isotope": "33S", "quadrupole_coupling_size_MHz": 1.36, "highest_NQR_line_MHz": 0.71}}}, "ground_state": {"method": "r²SCAN", "program": "dft", "energy_above_hull_meV_per_atom": 11, "magnetic_order": "antiferromagnetic", "kind_of_order_is_decided_in_this_method": false}, "notes_on_the_results": {"notes": ["At Eu, Lu, S1, S2, S3 and S4, a coarser mesh of k-points may change the gradient by up to a quarter, or by 0.04 × 10²¹ V/m² where it is small.", "The remaining notes are on the crystal's structure and ground state.", "The magnetic order is undecided, since the lowest states are too close to rank with confidence.", "r²SCAN puts europium's filled 4f states too high, which often closes a gap. In that functional the crystal's electrons nearly fill whole bands, so the real one may well be a semiconductor."]}, "run_times": {"this_property": ["r²SCAN single point with electric field gradients, 2 runs (24 atoms, spin-polarised): 1.7 min (225 k-points) and 2.0 min (400 k-points) on 16 vCPUs (Intel Xeon)."]}}